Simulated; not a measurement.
{"formula": "Ti10FeSb5", "space_group": "I422", "property": "electric field gradients and quadrupole couplings", "method": {"name": "r²SCAN", "program": "dft", "known_error": "In our tests on 74 crystals, none a known magnet or with a U, 83 quadrupole couplings lay typically 10% from the measured ones, but small ones can be far off, and in four salts with nearly degenerate d orbitals Fe's Mössbauer splittings were mostly 1.6 to 3 times too large."}, "notes": ["The gradients are for atoms at rest. Vzz is the tensor's principal value of largest size. A coupling is the size of eQVzz/h, for the isotope's tabulated quadrupole moment Q (Stone, IAEA, INDC(NDS)-0833, 2021). A site's number counts its element's sites in the structure's order.", "Spin–orbit coupling is left out, which can move the gradients at and beside Sb. In our tests it moved some heavy elements' by next to nothing, and Bi's in Bi₂Se₃ by over half.", "The gradients are those of the magnetic state, whose order, uneven filling of the orbitals or slight distortion can give a site a gradient or an asymmetry that the structure's symmetry forbids. Where it makes a site's atoms differ, the largest is given. An NQR line leaves out the hyperfine field of that order, which would split it.", "The remaining notes are on the crystal's structure and ground state.", "r²SCAN can give a metal moments that are too large, or that the real one lacks, and can choose the wrong order."], "caution": "Some of these results are doubtful; see the notes after them.", "values": {"sites": {"Ti1": {"Vzz_1e21_V_per_m2": -2.67, "asymmetry": 0.17, "isotope": "49Ti", "quadrupole_coupling_size_MHz": 15.9, "highest_NQR_line_MHz": 3.41}, "Ti2": {"Vzz_1e21_V_per_m2": -2.56, "asymmetry": 0.33, "isotope": "49Ti", "quadrupole_coupling_size_MHz": 15.3, "highest_NQR_line_MHz": 3.24}, "Fe": {"Vzz_1e21_V_per_m2": 1.74, "asymmetry": 0.14}, "Sb1": {"Vzz_1e21_V_per_m2": 0.46, "asymmetry": 0.06, "Vzz_axis": "along c (towards a neighbouring Fe)", "isotope": "121Sb", "quadrupole_coupling_size_MHz": 6.07, "highest_NQR_line_MHz": 1.82}, "Sb2": {"Vzz_1e21_V_per_m2": 12.9, "asymmetry": 0.76, "Vzz_axis": "at 62° to its shortest bond (to Ti)", "isotope": "121Sb", "quadrupole_coupling_size_MHz": 170, "highest_NQR_line_MHz": 46.7}}}, "structure": {"cell": {"a": 10.464, "c": 5.237}, "sites": [["Ti", "4c", 0, 0.5, 0], ["Ti", "16k", 0.0756, 0.2186, 0.2395], ["Fe", "2a", 0, 0, 0], ["Sb", "2b", 0, 0, 0.5], ["Sb", "8j", 0.1634, 0.6634, 0.25]], "relaxed_in": "r²SCAN", "starting_structure": "a calculated one from the Materials Project"}, "ground_state": {"method": "r²SCAN", "program": "dft", "energy_above_hull_meV_per_atom": 0, "magnetic_order": "antiferromagnetic"}, "notes_on_the_results": {"notes": ["At Sb1, a coarser mesh of k-points changes the gradient by 7%.", "By Löwdin's projections, Sb1's p orbital along the axis of Vzz holds 1.30 electrons, and the two across it 1.31 each on average; Sb2's p orbital along the axis of Vzz holds 1.26 electrons, and the two across it 1.31 each on average. These counts move charge from anions to cations, so they compare only between sites with like neighbours, and to about 0.03 electron. In our tests an imbalance of under 0.2 electron followed the gradient poorly.", "At Ti1, Ti2 and Fe, a coarser mesh of k-points may change the gradient by up to a quarter, or by 0.04 × 10²¹ V/m² where it is small."]}, "run_times": {"this_property": ["r²SCAN single point with electric field gradients, 2 runs (32 atoms, spin-polarised): 99 s (96 k-points) and 3.0 min (180 k-points) on 16 vCPUs (AMD EPYC).", "r²SCAN single point (32 atoms, 160 k-points, spin-polarised): 5.1 min on 16 vCPUs (Intel Xeon).", "Together these used 2.6 vCPU-hours."]}}